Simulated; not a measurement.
{"formula": "MnPd3Au2", "space_group": "Cmmm", "property": "Mössbauer parameters", "of": {"nucleus": "197Au"}, "method": {"name": "r²SCAN", "program": "dft", "known_error": "Those of linear gold(I) were 11 to 38% too small, and those of square-planar gold(III) up to 1.9 mm/s off, most of all where the measured one is near zero. These runs use the DFT code's usual PAW data, as the ground state did."}, "notes": ["The hyperfine field rests on the calculated magnetic order, leaves out its orbital and dipolar parts, which can be as large, and isn't given as a value. It has hardly been tested at this nucleus, and may be several times off.", "Spin–orbit coupling is left out, which can move the gradients at and beside Au. In our tests it moved some heavy elements' by next to nothing, and Bi's in Bi₂Se₃ by over half.", "The gradients are those of the magnetic state, whose order, uneven filling of the orbitals or slight distortion can give a site a gradient or an asymmetry that the structure's symmetry forbids.", "Where the asymmetry is near 1, the signs and Vzz's axis say little.", "The remaining notes are on the crystal's structure and ground state.", "r²SCAN can give a metal moments that are too large, or that the real one lacks, and can choose the wrong order."], "caution": "Some of these results are doubtful; see the notes after them.", "structure": {"cell": {"a": 4.094, "b": 12.265, "c": 7.521}, "sites": [["Mn", "4i", 0, 0.1631, 0], ["Pd", "4k", 0, 0, 0.2455], ["Pd", "8n", 0, 0.3298, 0.2346], ["Au", "2b", 0.5, 0, 0], ["Au", "2c", 0.5, 0, 0.5], ["Au", "4j", 0, 0.168, 0.5]], "relaxed_in": "r²SCAN", "starting_structure": "a calculated one from the Alexandria database"}, "values": {"sites": {"Au1": {"isomer_shift_mm_per_s": null, "quadrupole_splitting_mm_per_s": -0.47, "Vzz_1e21_V_per_m2": -4.34, "asymmetry": 0.39, "Vzz_axis": "along c", "contact_hyperfine_field_T": null}, "Au2": {"isomer_shift_mm_per_s": null, "quadrupole_splitting_mm_per_s": 0.44, "Vzz_1e21_V_per_m2": 3.98, "asymmetry": 0.56, "Vzz_axis": "along b", "contact_hyperfine_field_T": null}, "Au3": {"isomer_shift_mm_per_s": null, "quadrupole_splitting_mm_per_s": -0.16, "Vzz_1e21_V_per_m2": -1.34, "asymmetry": 0.82, "Vzz_axis": "along b", "contact_hyperfine_field_T": null}}}, "ground_state": {"method": "r²SCAN", "program": "dft", "energy_above_hull_meV_per_atom": 18, "magnetic_order": "antiferromagnetic"}, "notes_on_the_results": {"notes": ["The parameters are for atoms at rest. Velocities are for the γ ray of 77.3 keV. The splitting has the sign of eQVzz, for the ground level's tabulated quadrupole moment Q of +547 mb (Stone, IAEA, INDC(NDS)-0833, 2021). A site's number counts its element's sites in the structure's order.", "At Au1 the isomer shift comes out as +2.28 mm/s.", "At Au1 the calculation gives a contact hyperfine field of size 42.0 T.", "At Au2 the isomer shift comes out as +0.50 mm/s.", "At Au2, a coarser mesh of k-points changes the quadrupole splitting by 0.02 mm/s.", "At Au2 the calculation gives a contact hyperfine field of zero.", "At Au3 the isomer shift comes out as +0.49 mm/s.", "At Au3, a coarser mesh of k-points changes the quadrupole splitting by 0.02 mm/s.", "At Au3 the calculation gives a contact hyperfine field of zero.", "By Löwdin's projections in the DFT code, Au1's d orbitals hold 9.70 electrons, and dxy + dx²−y² − (dxz + dyz)/2 − dz² is −0.01, with z along the axis of Vzz; Au2's d orbitals hold 9.75 electrons, and dxy + dx²−y² − (dxz + dyz)/2 − dz² is −0.01, with z along the axis of Vzz; Au3's d orbitals hold 9.75 electrons, and dxy + dx²−y² − (dxz + dyz)/2 − dz² is +0.01, with z along the axis of Vzz. These counts move charge from anions to cations, so they compare only between sites with like neighbours, and to about 0.03 electron. A positive imbalance makes Vzz more positive, but uneven p orbitals, which aren't counted, often outweigh it.", "The isomer shift is against a source in Pt, from the density at the nucleus by a straight line that is fitted to the measured shifts of 12 sites. It misses those by nearly a fifth of their range, so the shift isn't given as a value.", "The remaining notes are on the crystal's structure and ground state.", "The crystal lies 18 meV per atom above another structure of this formula, one built by analogy with a form of TiPd₃Au₂, in space group Cmmm too but with its atoms arranged differently."]}, "run_times": {"this_property": ["r²SCAN single point with electric field gradients, 3 runs (24 atoms, 576 k-points, spin-polarised): 3.3 to 7.0 min each on 16 vCPUs (Intel Xeon), summing to 14 min.", "r²SCAN search for the lowest filling of the orbitals with electric field gradients (24 atoms, 576 k-points, spin-polarised): 4.0 min on 16 vCPUs (Intel Xeon).", "r²SCAN single point with electric field gradients on a coarser k-mesh as a check (24 atoms, 288 k-points, spin-polarised): 2.5 min on 16 vCPUs (Intel Xeon).", "r²SCAN single point (24 atoms, 288 k-points, spin-polarised): 6.6 min on 16 vCPUs (Intel Xeon).", "Together these used 7.2 vCPU-hours."]}}